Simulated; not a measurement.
{"formula": "YCuOTe", "space_group": "P4/nmm", "property": "infrared spectrum", "method": {"name": "r²SCAN, from the harmonic vibrations at Γ and the Born charges", "program": "dft", "known_error": "In our tests of r²SCAN on 200 measured infrared and Raman lines of 41 crystals, half of the frequencies were within 1.6% and nine in ten within 7%, soft ones worst, but no intensity was compared with a measurement."}, "notes": ["By symmetry, the optical modes are 2A1g + 2B1g + 4Eg, seen in Raman spectra alone; and 3A2u + 3Eu, seen in infrared spectra alone.", "Only a few kinds of bond are examined in naming a mode's motion, so it may also stretch others.", "The lines are at their harmonic, transverse frequencies. Stability away from Γ wasn't calculated. Intensities are areas, averaged over directions and for a mole of the formula as it's written. A relative one has the largest as 100, and is null where symmetry forbids the line. Brackets give the direction of the field that is absorbed. Only the main shares of the kinetic energy are given.", "The values leave out spin–orbit coupling.", "The remaining notes are on the crystal's structure and ground state.", "r²SCAN puts Cu's and Ag's filled d levels too high, so such a compound's gap is typically 0.6 to 1.1 eV too narrow, and can close.", "With spin–orbit coupling a gap in r²SCAN is usually too narrow, so it needn't be nearer the real one than the gap without."], "structure": {"origin_choice": 2, "cell": {"a": 3.982, "c": 9.391}, "sites": [["Y", "2c", 0.25, 0.25, 0.3862], ["Cu", "2a", 0.75, 0.25, 0], ["O", "2b", 0.75, 0.25, 0.5], ["Te", "2c", 0.25, 0.25, 0.8141]], "relaxed_in": "r²SCAN", "starting_structure": "a calculated one from the Open Quantum Materials Database"}, "values": {"infrared_active_lines": 6, "strongest_line_cm-1": 349, "its_intensity_km_per_mol": 1493, "total_intensity_km_per_mol": 2835, "highest_polar_longitudinal_frequency_cm-1": 547, "lines": [{"frequency_cm-1": 51, "symmetry": "Eg", "relative_intensity": null, "raman_active": true, "kinetic_energy": "Cu 50%, Te 49%"}, {"frequency_cm-1": 60, "symmetry": "Eu (⊥ c)", "relative_intensity": 2, "raman_active": false, "kinetic_energy": "Y 52%, Cu 31%"}, {"frequency_cm-1": 97, "symmetry": "A2u (∥ c)", "relative_intensity": 2, "raman_active": false, "kinetic_energy": "Y 58%, Cu 20%, Te 16%"}, {"frequency_cm-1": 110, "symmetry": "B1g", "relative_intensity": null, "raman_active": true, "kinetic_energy": "Cu 100%"}, {"frequency_cm-1": 111, "symmetry": "Eu (⊥ c)", "relative_intensity": 10, "raman_active": false, "kinetic_energy": "Cu 48%, Te 47%"}, {"frequency_cm-1": 130, "symmetry": "Eg", "relative_intensity": null, "raman_active": true, "kinetic_energy": "Cu 50%, Te 49%"}, {"frequency_cm-1": 143, "symmetry": "A1g", "relative_intensity": null, "raman_active": true, "kinetic_energy": "Te 99%"}, {"frequency_cm-1": 154, "symmetry": "A2u (∥ c)", "relative_intensity": 6, "raman_active": false, "kinetic_energy": "Cu 58%, Te 39%"}, {"frequency_cm-1": 161, "symmetry": "Eg", "relative_intensity": null, "raman_active": true, "kinetic_energy": "Y 98%"}, {"frequency_cm-1": 226, "symmetry": "A1g", "relative_intensity": null, "raman_active": true, "kinetic_energy": "Y 99%"}, {"frequency_cm-1": 343, "symmetry": "B1g", "relative_intensity": null, "raman_active": true, "kinetic_energy": "O 100%", "motion": "stretches Y–O"}, {"frequency_cm-1": 349, "symmetry": "Eu (⊥ c)", "relative_intensity": 100, "raman_active": false, "kinetic_energy": "O 86%", "motion": "stretches Y–O"}, {"frequency_cm-1": 445, "symmetry": "A2u (∥ c)", "relative_intensity": 70, "raman_active": false, "kinetic_energy": "O 89%", "motion": "stretches Y–O"}, {"frequency_cm-1": 490, "symmetry": "Eg", "relative_intensity": null, "raman_active": true, "kinetic_energy": "O 99%", "motion": "stretches Y–O"}]}, "ground_state": {"method": "r²SCAN", "program": "dft", "energy_above_hull_meV_per_atom": 43, "magnetic_order": "none"}, "notes_on_the_results": {"notes": ["The Born charges, as means over directions and each element's atoms, are 4.58 for Y, 0.83 for Cu, −3.29 for O and −2.12 for Te."]}, "run_times": {"this_property": ["r²SCAN DFPT Γ-point phonons, permittivity and Born charges with their ground state (8 atoms, 100 k-points, 500-point k-mesh for the density and further k-points of its own for the field's response): 40 s on 16 vCPUs (AMD EPYC)."]}}